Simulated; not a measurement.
{"formula": "AgSb2S4", "space_group": "C2/c", "property": "Mössbauer parameters", "of": {"nucleus": "121Sb"}, "method": {"name": "r²SCAN", "program": "dft", "known_error": "In our tests its isomer shifts missed 16 measured ones by 0.5 mm/s on average, and its quadrupole couplings missed 83 measured ones of various elements, three of them Sb's, by 10% in the median."}, "notes": ["The parameters are for atoms at rest. Velocities are for the γ ray of 37.13 keV. The coupling is eQVzz, for the ground level's tabulated quadrupole moment Q of −543 mb (Stone, IAEA, INDC(NDS)-0833, 2021). A site's number counts its element's sites in the structure's order.", "The isomer shift is against InSb, from the density at the nucleus by a straight line that is fitted to the measured shifts of 16 sites. In our tests that line put InSb itself at +0.47 mm/s, and not at zero. How well it ranks similar crystals hasn't been tested.", "Spin–orbit coupling is left out, which can move the gradients at and beside Sb. In our tests it moved some heavy elements' by next to nothing, and Bi's in Bi₂Se₃ by over half.", "Where the asymmetry is near 1, the signs and Vzz's axis say little."], "caution": "Some of these results are doubtful; see the notes after them.", "values": {"sites": {"Sb1": {"isomer_shift_mm_per_s": -8.86, "quadrupole_coupling_mm_per_s": 0.75, "Vzz_1e21_V_per_m2": -1.72, "asymmetry": 0.56, "Vzz_axis": "at 30° to its shortest bond (to S)"}, "Sb2": {"isomer_shift_mm_per_s": -0.94, "quadrupole_coupling_mm_per_s": 1.7, "Vzz_1e21_V_per_m2": -3.87, "asymmetry": 0.16, "Vzz_axis": "at 13° to its shortest bond (to S)"}, "Sb3": {"isomer_shift_mm_per_s": -8.5, "quadrupole_coupling_mm_per_s": -0.83, "Vzz_1e21_V_per_m2": 1.88, "asymmetry": 0.82, "Vzz_axis": "at 89° to its shortest bond (to S)"}, "Sb4": {"isomer_shift_mm_per_s": -7.87, "quadrupole_coupling_mm_per_s": 1.65, "Vzz_1e21_V_per_m2": 3.75, "asymmetry": 0.99}}, "mean_isomer_shift_mm_per_s": -6.54}, "structure": {"cell": {"a": 13.497, "b": 7.881, "c": 13.573, "beta": 108.96}, "sites": [["Ag", "8f", 0.1862, 0.2433, 0.3122], ["Sb", "4a", 0, 0, 0], ["Sb", "4b", 0, 0.5, 0], ["Sb", "4c", 0.25, 0.25, 0], ["Sb", "4e", 0, 0.7432, 0.25], ["S", "8f", 0.1161, 0.2635, 0.6172], ["S", "8f", 0.1171, 0.0242, 0.8679], ["S", "8f", 0.1161, 0.2635, 0.1167], ["S", "8f", 0.1255, 0.4925, 0.3928]], "relaxed_in": "r²SCAN", "starting_structure": "a calculated one from the Alexandria database"}, "ground_state": {"method": "r²SCAN", "program": "dft", "energy_above_hull_meV_per_atom": 81, "magnetic_order": "none"}, "notes_on_the_results": {"notes": ["At Sb4 the asymmetry is so near 1 that the quadrupole coupling and Vzz have no sign.", "By Löwdin's projections, Sb2's valence shell holds 1.57 s and 2.39 p electrons, of which the p orbital along the axis of Vzz holds 0.80 electrons, and the two across it 0.79 each on average; Sb3's valence shell holds 1.94 s and 2.27 p electrons, of which the p orbital along the axis of Vzz holds 0.75 electrons, and the two across it 0.76 each on average; Sb4's valence shell holds 1.91 s and 2.29 p electrons, of which the p orbital along the axis of Vzz holds 0.78 electrons, and the two across it 0.76 each on average. These counts move charge from anions to cations, so they compare only between sites with like neighbours, and to about 0.03 electron. In our tests an imbalance of under 0.2 electron followed the gradient poorly. In a few test crystals an s electron was worth about −19 mm/s of shift, and a p electron +1.", "The remaining notes are on the crystal's structure and ground state.", "The ground state's Fermi level lies about 0.6 eV below a gap of about 0.7 eV, with 4 holes between them for every 28 atoms."]}, "run_times": {"this_property": ["r²SCAN single point with electric field gradients, 2 runs (28 atoms): 21 s (81 k-points) and 27 s (192 k-points) on 16 vCPUs.", "r²SCAN single point (28 atoms, 192 k-points): 75 s on 16 vCPUs (Intel Xeon).", "Together these used 33 vCPU-minutes."]}}